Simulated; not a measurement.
{"formula": "V4O5F7", "space_group": "P1", "property": "orbital make-up of the electronic states", "method": {"name": "r²SCAN+U (U = 1 eV on V), with Löwdin's projections of the states", "program": "our DFT code", "known_error": "In our tests on eleven compounds of Cr to Ni, VASP's U, which acts on other orbitals than our DFT code's, gave the d states 1 to 9 points more of the valence edge, in one made the lowest empty state another band's, and moved the d states' centre up by up to 0.4 eV and the anion's p down by up to 0.6 in the five where those were compared, while another choice of orbitals often changes a share by 10 to 60% of itself."}, "notes": ["Our DFT code projects the states on free atoms' orbitals, made orthogonal by Löwdin's method, and our own script averages over energy, so counts and shares are approximate.", "A shell's centre is the mean energy of the middle 80% of its filled states, over all its element's atoms, and its marks are the means around their 10% and 90% points. Its count includes its share of the bonds, so a formally empty shell has one too.", "What a shell has below the lowest energy that is counted, as in the 2s bands of N, O and F, is left out, so its count can be short.", "Energies are from the valence-band top, and states are counted down to −12 eV. A shell may have gaps between its marks, so its centre is a mean and needn't be a level. Weight in a distant band can pull a mark far out, and the centre too.", "The U lowers the filled states of the shell that it acts on and raises the empty ones, so these figures depend on its size.", "The shares of the highest filled and the lowest empty state are means over any states that are degenerate with them. Those within 0.3 eV can differ, since a flatter band nearby can outweigh that state.", "The rest of the states lies in shells that aren't named, such as most elements' outer s, or in no orbital, as between the atoms. Most metals' empty p shells aren't projected on, so their neighbours' counts and shares take in part of that weight.", "The remaining notes are on the crystal's structure and ground state.", "In our tests on five chlorides and bromides, the gap in r²SCAN with a U was up to 1.5 eV too narrow. We have tested no fluoride, whose gap may be several eV too narrow.", "r²SCAN+U can choose the wrong magnetic order, or give one to a crystal that really has none.", "A U can give moments to a compound with one d electron that really has none, as it does the metal SrVO₃, and VO₂, whose ions really pair."], "caution": "The crystal's structure or ground state is in some doubt; see the notes after the results.", "structure": {"cell": {"a": 5.159, "b": 5.334, "c": 7.263, "alpha": 91.86, "beta": 89.89, "gamma": 89.82}, "sites": [["V", "1a", 0, 0, 0], ["V", "1a", 0.0769, 0.0766, 0.498], ["V", "1a", 0.4835, 0.5096, 0.9906], ["V", "1a", 0.564, 0.5851, 0.5148], ["O", "1a", 0.2548, 0.3188, 0.0437], ["O", "1a", 0.3182, 0.2582, 0.4625], ["O", "1a", 0.4469, 0.5431, 0.764], ["O", "1a", 0.7501, 0.8244, 0.5457], ["O", "1a", 0.8165, 0.7608, 0.9689], ["F", "1a", 0.1412, 0.0232, 0.756], ["F", "1a", 0.2463, 0.7557, 0.4488], ["F", "1a", 0.3173, 0.818, 0.063], ["F", "1a", 0.622, 0.5334, 0.2497], ["F", "1a", 0.75, 0.2627, 0.953], ["F", "1a", 0.8212, 0.3281, 0.5641], ["F", "1a", 0.9265, 0.0624, 0.2562]], "relaxed_in": "r²SCAN+U (U = 1 eV on V)", "starting_structure": "a calculated one from the Materials Project"}, "values": {"filled_shells": {"V 3d": {"electrons_per_atom": 2.9, "centre_eV": -3.75, "lower_mark_eV": -6.3, "upper_mark_eV": -0.2}, "O 2p": {"electrons_per_atom": 4.6, "centre_eV": -3.42, "lower_mark_eV": -5.5, "upper_mark_eV": -2.1}, "F 2p": {"electrons_per_atom": 5.6, "centre_eV": -4.83, "lower_mark_eV": -6.5, "upper_mark_eV": -2.9}}, "shares_within_0.3_eV_of_the_valence_band_top_percent": {"V 3d": 81, "F 2p": 16, "O 2p": 2, "the rest": 1}, "shares_within_0.3_eV_of_the_conduction_band_bottom_percent": {"V 3d": 72, "O 2p": 20, "F 2p": 5, "the rest": 3}, "shares_of_the_highest_filled_state_percent": {"V 3d": 80, "F 2p": 14, "O 2p": 4, "the rest": 2}, "shares_of_the_lowest_empty_state_percent": {"V 3d": 76, "O 2p": 18, "F 2p": 3, "the rest": 3}, "other_spins_edge_below_the_valence_band_top_eV": 0.11, "other_spins_edge_above_the_conduction_band_bottom_eV": 0.32, "top_and_bottom_have_opposite_spins": false}, "ground_state": {"method": "r²SCAN+U", "program": "our DFT code", "energy_above_hull_meV_per_atom": 28, "magnetic_order": "ferrimagnetic", "kind_of_order_is_decided_in_this_method": false}, "notes_on_the_results": {"notes": ["The remaining notes are on the crystal's structure and ground state.", "Another structure of this formula, one from the Materials Project in space group P1 too but with its atoms arranged differently, lies 23 meV per atom below the crystal.", "The magnetic order is undecided, since the lowest states are too close to rank with confidence.", "The gap depends on the order: in r²SCAN+U and on the same k-points, another state, with opposed spins and no net moment, has a gap that is 0.07 eV wider.", "The electrons with a U may settle in several states, and this is the lowest that a search found in this cell."]}, "run_times": {"this_property": ["Our DFT code, r²SCAN+U single point with density of states (16 atoms, 100 k-points, 968-point k-mesh for the density of states, spin-polarised): 2.2 min on 16 vCPUs (AMD EPYC)."]}}